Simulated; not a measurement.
{"formula": "Sc6Zn2CN", "space_group": "Fm-3m", "property": "a calculation that gave no result", "of": {"calculation": "magnetocrystalline anisotropy", "settings": {"functional": "r2SCAN", "self-consistent": false}}, "method": {"name": "magnetocrystalline anisotropy, for the crystal as relaxed in r²SCAN", "program": "dft"}, "caution": "The crystal's structure or ground state is in some doubt; see the notes after the results.", "structure": {"cell": {"a": 8.882}, "sites": [["Sc", "24e", 0.2506, 0, 0], ["Zn", "8c", 0.25, 0.25, 0.25], ["C", "4a", 0, 0, 0], ["N", "4b", 0.5, 0.5, 0.5]], "relaxed_in": "r²SCAN", "starting_structure": "a calculated one from the Alexandria database"}, "ground_state": {"method": "r²SCAN", "program": "dft", "energy_above_hull_meV_per_atom": 13, "magnetic_order": "ferromagnetic", "kind_of_order_is_decided_in_this_method": false}, "notes_on_the_results": {"notes": ["No orbital moments are given, since the spins' response to spin–orbit coupling could not be solved. By its cubic symmetry the crystal has no anisotropy of second order.", "The remaining notes are on the crystal's structure and ground state.", "The magnetic order is undecided, since the lowest states are too close to rank with confidence. DFT often gives a metal weak moments that the real one lacks, so this one's may not be real."]}, "run_times": {"this_calculation": ["r²SCAN single point with force-theorem magnetic anisotropy, stopped by an error (10 atoms, 6×6×6 k-mesh, spin-polarised): 22 s on 16 vCPUs (AMD EPYC)."]}}